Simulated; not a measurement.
{"formula": "MoN2", "space_group": "P-6m2", "property": "refractive index and optical absorption", "method": {"name": "r²SCAN by independent particles, moved to HSE06's gap, without excitons, local fields, phonons or spin–orbit coupling", "program": "dft", "known_error": "In our tests on 54 crystals with direct gaps over 1.2 eV, it missed the refractive index measured below the gap by 3% on average, while Abbe numbers were about a quarter too high, and absorption near the edge was often only half the measured."}, "notes": ["The onsets share the error of HSE06's gap. In our tests on 150 semiconductors to which it gave 1 to 4 eV, HSE06 missed the measured gap by 0.3 eV on average, and was up to about 1 eV too narrow in ionic ones."], "caution": "Some of these results are doubtful; see the notes after them.", "values": {"refractive_index_at_long_wavelengths": 3.71, "electronic_permittivity": 13.8, "refractive_index_at_589_nm": 4.3, "refractive_index_at_589_nm_by_polarisation": {"across c": 4.46, "along c": 3.98}, "birefringence_at_long_wavelengths": 0.171, "birefringence_at_589_nm": 0.484, "abbe_number": null, "onset_of_direct_absorption_at_1_per_μm_eV": 1.86, "onset_above_band_gap_eV": 0.61, "onset_of_direct_absorption_at_10_per_μm_eV": 2.18, "direct_absorption_at_589_nm_per_μm": 9.2, "efficiency_of_an_ideal_solar_cell_0.5_μm_thick_by_direct_absorption_percent": 15.8}, "structure": {"cell": {"a": 2.906, "c": 3.876}, "sites": [["Mo", "1a", 0, 0, 0], ["N", "2h", "1/3", "2/3", 0.3205]], "relaxed_in": "r²SCAN", "starting_structure": "a calculated one from the Open Quantum Materials Database"}, "ground_state": {"method": "r²SCAN", "program": "dft", "energy_above_hull_meV_per_atom": 41, "magnetic_order": "none"}, "notes_on_the_results": {"notes": ["Every transition is moved up by 0.47 eV, which makes the least direct gap 1.77 eV, as in HSE06. The band gap in HSE06 is 1.25 eV, and without phonons nothing is absorbed between the two.", "The transition across r²SCAN's least direct gap, at K, is weak: its Kane energy 2|p|²/m is 0.13 eV, as a mean over polarisations (0.00 across c and 0.38 along c). The first transition at that point whose mean Kane energy is 1 eV or more lies 1.16 eV higher.", "The polarisations' onsets lie close together: their spread, from where one reaches 1 per μm to where all do, is 0.07 eV.", "Up to 9 eV, the mean ε₂, smoothed, has a peak of 22 at 4.7 eV.", "Light of 589 nm lies above the direct gap, so the index there is the real part of a complex one, which we haven't tested and which can change fast with the wavelength. The mean index doesn't rise from 656 nm to 486, where it is 4.52 and 4.39, so it has no Abbe number.", "Sunlight (AM1.5G) offers 37.5 mA/cm² above the band gap of 1.25 eV, of which a film 500 nm thick on a mirror, with no reflection at its front, absorbs 18.3. With only the radiative loss of a perfect absorber with that gap, a film's efficiency would be 15.8%. That counts only direct absorption. With so indirect a gap a real film also absorbs with a phonon's help, as silicon does, and could be far more efficient.", "Spin–orbit coupling, which is left out, narrows the band gap by 0.06 eV, and may move the onsets by as much.", "The remaining notes are on the crystal's structure and ground state.", "Another structure of this formula, one built by analogy in space group P6_3/mmc, lies 10 meV per atom below the crystal.", "At its size, the gap in r²SCAN is typically 20 to 40% too narrow, by our tests, and can be under half the real one."]}, "run_times": {"this_property": ["HSE06 single point with band energies (3 atoms, 567 k-points, bands at 3 k-points): 19 s on 16 vCPUs (AMD EPYC).", "r²SCAN single point with independent-particle optics, 2 runs (3 atoms, 700 k-points): 3 s (1 k-point for the optics, 10 empty bands) and 12 s (13 empty bands) on 4 vCPUs (AMD EPYC).", "Together these used 6.1 vCPU-minutes."]}}